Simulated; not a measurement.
{"formula": "Cu2AuGa", "space_group": "P4/mmm", "property": "relaxed structure and formation energy", "method": {"name": "r²SCAN", "program": "our DFT code", "known_error": "On alloys and other crystals with few anions or none in our tests, it missed measured formation enthalpies by 0.05 eV per atom and volumes by 1.5% on average. Its competing phases and elements may have used any of our builds. Put on one zero, their energies agreed within 0.13 meV per atom in nine of ten, but about one magnetic run in fifty ended in another state."}, "notes": ["A learned potential took the relaxation's first steps, and DFT finished it. No distortion of lower symmetry was looked for, except any that an order of spins or orbitals brings, so the crystal may be unstable against one.", "The values with spin–orbit coupling rest on a further run, with no atom moved. All the others leave it out. In our tests on six compounds, our DFT code and VASP differed by 0.01 eV per atom on average in the coupling's effect on the formation energy.", "The hull is built from a list of measured and predicted phases of these elements, in the same method. Most of those were relaxed by a learned potential and then loosely by DFT, which in a few left the potential's cell as it was.", "In our tests the cohesive energies of 22 transition metals missed by 0.4 eV per atom on average, and a compound carries its elements' errors in proportion.", "The states at the Fermi level are averaged over about 0.1 eV.", "The formation energy is relative to fcc Cu, fcc Au and α-Ga."], "values": {"formation_energy_eV_per_atom": -0.091, "energy_above_hull_meV_per_atom": 31, "cohesive_energy_eV_per_atom": 3.6, "band_gap_eV": 0.0, "states_at_fermi_level_per_eV_per_atom": 0.28, "unenhanced_sommerfeld_coefficient_mJ_per_K2_per_mol_of_atoms": 0.67, "density_g_per_cm3": 11.82, "volume_Å3_per_atom": 13.83, "magnetic_order": "none", "formation_energy_with_spin_orbit_eV_per_atom": -0.102, "band_gap_with_spin_orbit_eV": 0.0, "states_at_fermi_level_with_spin_orbit_per_eV_per_atom": 0.29, "dimensions_of_bonding": 3, "is_polar": false, "nearest_neighbours_Å": {"Cu–Au": 2.69, "Cu–Ga": 2.69}, "neighbours": {"Cu": "4 Au at 2.69 Å, 4 Ga at 2.69 Å and 4 Cu at 2.71 Å [cuboctahedron]", "Au": "8 Cu at 2.69 Å and 4 Ga at 2.71 Å [cuboctahedron]", "Ga": "8 Cu at 2.69 Å and 4 Au at 2.71 Å [cuboctahedron]"}, "shortest_distances_of_other_pairs_Å": {"Au–Au": 3.77, "Ga–Ga": 3.77}, "lowest_mixture_of_other_formulas": [{"formula": "Cu3Au", "space_group": "Pm-3m", "share_of_atoms": 0.333, "formation_energy_eV_per_atom": -0.041, "structure_is_from": "the Materials Project"}, {"formula": "AuGa", "space_group": "Pnma", "share_of_atoms": 0.333, "formation_energy_eV_per_atom": -0.219, "structure_is_from": "the Materials Project"}, {"formula": "Cu3Ga", "space_group": "P6_3/mmc", "share_of_atoms": 0.333, "formation_energy_eV_per_atom": -0.105, "structure_is_from": "the Materials Project"}], "energy_above_that_mixture_meV_per_atom": 31}, "structure": {"cell": {"a": 3.833, "c": 3.766}, "sites": [["Cu", "2e", 0, 0.5, 0.5], ["Au", "1a", 0, 0, 0], ["Ga", "1c", 0.5, 0.5, 0]], "relaxed_in": "r²SCAN", "before_relaxation": {"source": "a calculated one from the Alexandria database", "space_group": "P4/mmm", "cell": {"a": 3.879, "c": 3.832}, "sites": [["Cu", "2e", 0, 0.5, 0.5], ["Au", "1a", 0, 0, 0], ["Ga", "1c", 0.5, 0.5, 0]]}}, "notes_on_the_results": {"notes": ["Another structure of this formula, one from OQMD in space group Pmmn, lies 26 meV per atom below the crystal. That structure has a formation energy of −0.117 eV per atom and 13.8 Å³ per atom, and is listed with 8 atoms in its primitive cell. On its own mesh of k-points, that structure's gap is zero in r²SCAN.", "No lower state came from starting with parallel spins."]}, "run_times": {"relaxation_and_ground_state": ["The learned potential PET-MAD, first guess at the structure, which DFT may not use (4 atoms): 15 s on 4 vCPUs (AMD EPYC).", "Our DFT code, r²SCAN single point, 4 runs (4 atoms): from 8 s (588 k-points, light settings) to 12 s (588 k-points, spin-polarised, light settings) on 4 vCPUs (Intel Xeon), summing to 39 s.", "Our DFT code, r²SCAN relaxation (4 atoms, 686 k-points, 6 steps): 7 s on 4 vCPUs (AMD EPYC).", "Our DFT code, r²SCAN relaxation (4 atoms, 3,718 k-points, 6 steps): 9 s on 16 vCPUs (AMD EPYC).", "Our DFT code, r²SCAN single point with band energies (4 atoms, 768 k-points, bands at 322 k-points): 6 s on 4 vCPUs (AMD EPYC).", "Our DFT code, r²SCAN single point with density of states (4 atoms, 2,662 k-points): 31 s on 4 vCPUs (Intel Xeon).", "Our DFT code, r²SCAN+SOC single point with density of states (4 atoms, 2,662 k-points): 19 s on 16 vCPUs (Intel Xeon).", "Together these used 14 vCPU-minutes."]}}